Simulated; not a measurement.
{"formula": "Bi6SnTe10", "space_group": "R-3m", "property": "relaxed structure and formation energy", "method": {"name": "r²SCAN+rVV10", "program": "dft", "known_error": "On layered crystals in our tests, it missed measured formation enthalpies by 0.08 eV per atom and volumes by 1.9% on average. Its competing phases and elements may have used any of our builds. Put on one zero, their energies agreed within 0.13 meV per atom in nine of ten, but about one magnetic run in fifty ended in another state."}, "notes": ["A learned potential took the relaxation's first steps, and DFT finished it. No distortion of lower symmetry was looked for, except any that an order of spins or orbitals brings, so the crystal may be unstable against one.", "The values with spin–orbit coupling rest on a further run, with no atom moved. All the others leave it out. In our tests on four compounds of Pb, formation energies lay 0.12 eV per atom below measured enthalpies on average without the coupling, and 0.03 below with it.", "The hull is built from a list of measured and predicted phases of these elements, in the same method. Most of those were relaxed by a learned potential and then loosely by DFT, which in a few left the potential's cell as it was.", "Without spin–orbit coupling, which lowers free atoms of Tl, Pb, Bi and Po, the cohesive energy is too high.", "A label such as Bi1 counts that element's sites, in the structure's order.", "The formation energy is relative to rhombohedral Bi, grey Sn and trigonal Te.", "Our list of phases has no other structure of this formula, so none was compared.", "Its band edges weren't searched for again with spin–orbit coupling, so its gap with that may be too wide. Its two gaps alone don't show whether spin–orbit coupling has inverted the bands.", "Without spin–orbit coupling, the gap in r²SCAN+rVV10 of a compound of Pb, Bi or Po can be far wider than the real one, as it is in PbTe and Bi₂Te₃.", "With spin–orbit coupling a gap in r²SCAN+rVV10 is usually too narrow, unless the bands are inverted, so it needn't be nearer the real one than the gap without."], "caution": "Some of these results are doubtful; see the notes after them.", "values": {"formation_energy_eV_per_atom": -0.273, "energy_above_hull_meV_per_atom": 0, "cohesive_energy_eV_per_atom": 2.85, "band_gap_eV": 0.65, "gap_is_direct": true, "least_direct_gap_eV": 0.65, "density_g_per_cm3": 7.48, "volume_Å3_per_atom": 34.61, "magnetic_order": "none", "formation_energy_with_spin_orbit_eV_per_atom": -0.204, "band_gap_with_spin_orbit_eV": 0.09, "least_direct_gap_with_spin_orbit_eV": 0.09, "dimensions_of_bonding": 2, "is_polar": false, "nearest_neighbours_Å": {"Bi–Te": 3.06, "Sn–Te": 3.15}, "neighbours": {"Bi1, Bi2 and Bi3": "6 Te at 3.06 to 3.27 Å [BiTe₆ octahedron, angles 85 to 92°]", "Sn": "6 Te at 3.15 Å [SnTe₆ octahedron]", "Te1, Te3 and Te5": "3 Bi at 3.06 Å", "Te2": "6 Bi at 3.26 Å", "Te4": "3 Sn at 3.15 Å and 3 Bi at 3.27 Å"}, "lowest_mixture_of_other_formulas": [{"formula": "Bi2Te3", "space_group": "R-3m", "share_of_atoms": 0.588, "formation_energy_eV_per_atom": -0.268, "structure_is_from": "the Materials Project"}, {"formula": "Bi2SnTe4", "space_group": "R-3m", "share_of_atoms": 0.412, "formation_energy_eV_per_atom": -0.279, "structure_is_from": "the Materials Project"}], "energy_above_that_mixture_meV_per_atom": -1}, "measured": ["Measured: formation enthalpy -338.6 kJ/mol, or -0.2064 eV/atom (298 K, EMF).", "Measured: formation enthalpy -338.6 kJ/mol (298 K, EMF)."], "structure": {"cell": {"a": 4.403, "c": 105.11}, "sites": [["Bi", "6c", 0, 0, 0.2356], ["Bi", "6c", 0, 0, 0.2961], ["Bi", "6c", 0, 0, 0.4698], ["Sn", "3a", 0, 0, 0], ["Te", "6c", 0, 0, 0.0534], ["Te", "6c", 0, 0, 0.1171], ["Te", "6c", 0, 0, 0.1806], ["Te", "6c", 0, 0, 0.351], ["Te", "6c", 0, 0, 0.4148]], "relaxed_in": "r²SCAN+rVV10", "before_relaxation": {"source": "a guess, made by putting other elements into another crystal's structure, and relaxing or resizing it with learned potentials", "space_group": "R-3m", "cell": {"a": 4.428, "c": 107.88}, "sites": [["Bi", "6c", 0, 0, 0.2359], ["Bi", "6c", 0, 0, 0.2969], ["Bi", "6c", 0, 0, 0.4689], ["Sn", "3a", 0, 0, 0], ["Te", "6c", 0, 0, 0.0523], ["Te", "6c", 0, 0, 0.1164], ["Te", "6c", 0, 0, 0.182], ["Te", "6c", 0, 0, 0.3505], ["Te", "6c", 0, 0, 0.415]]}}, "notes_on_the_results": {"notes": ["With a gap as narrow as this crystal's, r²SCAN+rVV10 can put the wrong valley lowest, as it does in Ge.", "Through their 6 Te, Bi1 and Bi3 each share edges with 9 Bi, and corners with 3 Bi (Bi–Te–Bi 180°). Through its 6 Te, Bi2 shares edges with 6 Bi and 3 Sn, and corners with 3 Sn. Through its 6 Te, Sn shares edges with 6 Bi and 6 Sn, and corners with 6 Bi.", "The strongest bonds, judged by their lengths, form layers, and the shortest contact between those is Te–Te at 3.89 Å.", "No moments survive from a start with parallel spins.", "The band gap is direct, at the zone-boundary point k = (0, 0, 1.5). Here k is in the reciprocal axes of the conventional cell."]}, "run_times": {"relaxation_and_ground_state": ["The learned potential PET-MAD, first guess at the structure, which DFT may not use (17 atoms): 18 s on 4 vCPUs (AMD EPYC).", "r²SCAN+rVV10 single point, 2 runs (17 atoms): 17 s (49 k-points) and 24 s (25 k-points, spin-polarised) on 4 vCPUs (AMD EPYC).", "r²SCAN+rVV10 relaxation, 2 runs (17 atoms): 19 s (49 k-points, 6 steps) and 37 s (100 k-points, 4 steps) on 16 vCPUs.", "r²SCAN+rVV10 single point with band energies (17 atoms, 49 k-points, bands at 35 k-points): 10 s on 16 vCPUs (AMD EPYC).", "r²SCAN+rVV10 single point with band energies (17 atoms, 49 k-points, bands at 3 k-points): 18 s on 4 vCPUs (AMD EPYC).", "r²SCAN+rVV10+SOC single point with band energies (17 atoms, 49 k-points, bands at 8 k-points): 32 s on 16 vCPUs (AMD EPYC).", "Together these used 31 vCPU-minutes."]}}